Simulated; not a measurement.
{"formula": "Ba2Ag4SnSb3", "space_group": "P-4m2", "property": "Mössbauer parameters", "of": {"nucleus": "121Sb"}, "method": {"name": "r²SCAN+rVV10", "program": "dft", "known_error": "In our tests its isomer shifts missed 16 measured ones by 0.5 mm/s on average, and its quadrupole couplings missed 83 measured ones of various elements, three of them Sb's, by 10% in the median."}, "notes": ["The parameters are for atoms at rest. Velocities are for the γ ray of 37.13 keV. The coupling is eQVzz, for the ground level's tabulated quadrupole moment Q of −543 mb (Stone, IAEA, INDC(NDS)-0833, 2021). A site's number counts its element's sites in the structure's order.", "The isomer shift is against InSb, from the density at the nucleus by a straight line that is fitted to the measured shifts of 16 sites. In our tests that line put InSb itself at +0.47 mm/s, and not at zero. How well it ranks similar crystals hasn't been tested.", "Spin–orbit coupling is left out, which can move the gradients at and beside Sn and Sb. In our tests it moved some heavy elements' by next to nothing, and Bi's in Bi₂Se₃ by over half."], "values": {"sites": {"Sb1": {"isomer_shift_mm_per_s": -0.83, "quadrupole_coupling_mm_per_s": 8.76, "Vzz_1e21_V_per_m2": -20.0, "asymmetry": 0, "Vzz_axis": "along c"}, "Sb2": {"isomer_shift_mm_per_s": 1.15, "quadrupole_coupling_mm_per_s": -2.1, "Vzz_1e21_V_per_m2": 4.8, "asymmetry": 0.31, "Vzz_axis": "along c (towards a neighbouring Ag)"}}, "mean_isomer_shift_mm_per_s": 0.49}, "structure": {"cell": {"a": 4.755, "c": 11.785}, "sites": [["Ba", "2g", 0, 0.5, 0.24], ["Ag", "1a", 0, 0, 0], ["Ag", "1b", 0.5, 0.5, 0], ["Ag", "2g", 0, 0.5, 0.6357], ["Sn", "1c", 0.5, 0.5, 0.5], ["Sb", "1d", 0, 0, 0.5], ["Sb", "2g", 0, 0.5, 0.8678]], "relaxed_in": "r²SCAN+rVV10", "starting_structure": "a calculated one from the Alexandria database"}, "ground_state": {"method": "r²SCAN+rVV10", "program": "dft", "energy_above_hull_meV_per_atom": 3, "magnetic_order": "none"}, "notes_on_the_results": {"notes": ["By Löwdin's projections, Sb1's valence shell holds 1.70 s and 3.63 p electrons, of which the p orbital along the axis of Vzz holds 1.37 electrons, and the two across it 1.13 each on average; Sb2's valence shell holds 1.60 s and 4.00 p electrons, of which the p orbital along the axis of Vzz holds 1.33 electrons, and the two across it 1.34 each on average. These counts move charge from anions to cations, so they compare only between sites with like neighbours, and to about 0.03 electron. In our tests such counts followed large changes of a gradient, but not always those of about 10%. In a few test crystals an s electron was worth about −19 mm/s of shift, and a p electron +1."]}, "run_times": {"this_property": ["r²SCAN+rVV10 single point with electric field gradients, 2 runs (10 atoms): 16 s (726 k-points) and 32 s (1,440 k-points) on 16 vCPUs (AMD EPYC).", "r²SCAN+rVV10 single point (10 atoms, 384 k-points): 61 s on 4 vCPUs (AMD EPYC).", "Together these used 17 vCPU-minutes."]}}